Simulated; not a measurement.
{"formula": "MoCoIr2", "space_group": "Amm2", "property": "magnetocrystalline anisotropy and orbital moments", "method": {"name": "r²SCAN with spin–orbit coupling, in the projected form, by second variation, summed by tetrahedra, without the spins' canting", "program": "dft", "known_error": "On 20 ferromagnetic metals in our tests, given their measured structures and orders, it had the measured easy direction for 16 and the anisotropy constant within a factor of two for 10, but another order can reverse its sign. r²SCAN has no unique form for spins that can tilt. On 60 random magnets with small cells, in the DFT code but with smearing, older PAW data and coarser k-meshes, the spin–orbit part in its multicollinear form, which we trust less, differed from the projected form's by a median of 21%, and had the other sign for 6."}, "notes": ["With so heavy an element, second variation can be a third off a self-consistent result.", "The anisotropy is for 0 K, and includes the dipolar energy. We haven't tested the orbital moments against measurements.", "An element's sites are numbered as they come in the structure.", "The remaining notes are on the crystal's structure and ground state.", "r²SCAN puts the magnetic metals Cr, Fe and Co too low in energy beside many of their compounds, so one that has been made can seem unstable, most of all where that element is among its competing phases.", "r²SCAN can give a metal moments that are too large, or that the real one lacks, and can choose the wrong order."], "structure": {"cell": {"a": 4.307, "b": 5.437, "c": 9.343}, "sites": [["Mo", "2a", 0, 0, 0], ["Mo", "2b", 0.5, 0, 0.3296], ["Co", "4d", 0, 0.2479, 0.2485], ["Ir", "2a", 0, 0, 0.4976], ["Ir", "2b", 0.5, 0, 0.8333], ["Ir", "4e", 0.5, 0.2501, 0.5893]], "relaxed_in": "r²SCAN", "starting_structure": "a calculated one from the Open Quantum Materials Database"}, "values": {"anisotropy_constant_MJ_per_m3": 0.79, "anisotropy_energy_meV_per_magnetic_atom": 0.27, "easy_axis": "a", "hard_axis": "c", "direction_is_clear_of_the_k_point_error": true, "orbital_moments_μB": {"spins along a": {"Mo1": 0.001, "Mo2": 0.014, "Co": 0.059, "Ir1": 0.023, "Ir2": -0.003, "Ir3": 0.003}, "spins along b": {"Mo1": 0.011, "Mo2": 0.01, "Co": 0.041, "Ir1": 0.025, "Ir2": -0.002, "Ir3": -0.001}}}, "ground_state": {"method": "r²SCAN", "program": "dft", "energy_above_hull_meV_per_atom": 43, "magnetic_order": "antiferromagnetic"}, "notes_on_the_results": {"notes": ["In the calculated order, spins are parallel out to 4.31 Å, and opposed in all of the Co–Co pairs at 4.67 Å and in none at 5.08 Å. The real crystal's pattern can be another.", "Spin–orbit coupling is added to the collinear state by second variation. In r²SCAN the spin moments within atomic spheres are Mo1 ±0.07, Mo2 ±0.05, Co ±1.67, Ir1 ±0.07, Ir2 ±0.09, Ir3 ±0.03 μB.", "The easiest direction is a. Spins along b cost 0.270 meV per magnetic atom more, and along c, the hardest, 0.380. The barrier between the first two is K = 0.79 MJ/m³, to within about 0.17 from the k-points and how they are summed.", "In meV per magnetic atom, the energy along b less that along a is made of +0.40 from spin–orbit coupling in second variation with smearing, −0.12 from removing the smearing and −0.01 from the dipolar fields between the atoms (without a sample's shape). Half the change in each element's spin–orbit energy is Mo −0.08, Co −0.18, Ir +0.75. That splits what two elements cause together equally between them, and would add up to the first part if second order were exact.", "Orbital moments are means over a site's atoms, projected on orthogonalised (Löwdin) atomic orbitals, in second variation, and positive where parallel to the atom's spin.", "The dipolar part is summed over the spin density of the run without spin–orbit coupling. It leaves out each atom's field on itself, taking an atom to be all the points that lie nearest to it. With touching spheres as the atoms, it would be −0.013 meV per magnetic atom, in place of −0.014.", "In its projected form, r²SCAN sees the spin density only along the direction that is being tested, so a tilt of the spins away from that direction has no exchange field. Symmetry lets the spins cant when they lie along some of these directions. The projected form leaves out the energy of that canting, which can exceed the whole anisotropy, and reverse its sign.", "The finest k-mesh has 5,832 points. The directions' energies are summed on it by tetrahedra, which have no smearing but converge more slowly with the k-mesh. The density, the spin and orbital moments and the elements' shares have a Gaussian smearing of 0.1 eV. The PAW data and the cutoff, of 627 eV, are the defaults of the DFT code."]}, "run_times": {"this_property": ["r²SCAN single point (16 atoms, 216 k-points, spin-polarised): 34 s on 8 vCPUs (Intel Xeon).", "NumPy and SciPy, dipolar sum over the spin density: 4 s on 8 vCPUs (Intel Xeon).", "r²SCAN single point with force-theorem magnetic anisotropy, continued from the converged state, 2 runs (16 atoms, 216 k-points, spin-polarised): 12 min (1,728-point k-mesh for the non-self-consistent bands) and 31 min (5,832-point k-mesh for the non-self-consistent bands) on 8 vCPUs (Intel Xeon).", "Together these used 5.8 vCPU-hours."]}}